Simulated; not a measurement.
{"title": "Diffusion of Ir through Ni₂Al₃, by Ni vacancies", "series": ["Guests in Ni₂Al₃, on the Ni site", "Ir in intermetallic compounds, on a host atom's site"], "method": "Plane-wave PAW DFT in our DFT code, in a neutral periodic cell of the ideal crystal, of fixed size, at 0 K, with no zero-point energy or spin–orbit coupling. The learned potential PET-MAD-S 1.6 proposed starting structures, and gives none of the values. r²SCAN relaxed them with quicker settings: a 2×2×2 k-mesh, a smearing of 0.2 eV, coarser grids, larger cores for a host's late metals, and plane waves that fade out around 390 eV. r²SCAN's energies are single points at those structures, on a 6×6×6 mesh (interpolated from a coarser one) with that cutoff at 570 eV and a search for lower electronic and magnetic states, and are extrapolated from a smearing of 0.1 eV to none. PBEsol, RPBE and optB86b-vdW gave single points on the coarse mesh, with spin only where r²SCAN has moments and with those structures stretched to each one's own lattice, and take r²SCAN's correction for the mesh.", "search": "The potential found 22 forms and tried 76 paths between them. r²SCAN then made 15 relaxations, screened the saddles that could matter by single points, and made 5 climbing-image elastic bands, from bent starts. No saddle's vibrations were calculated. The search allows one vacancy, within 5.8 Å of the guest, and at most one host atom on a wrong site, so it leaves out clusters of vacancies. This is diffusion through the perfect lattice, while in a real film grain boundaries are often much faster.", "definitions": "The migration barrier is the highest saddle of the lowest path found on which the guest can travel without end, over the defect's lowest form. The pair has to travel as a whole, so the vacancy must also get round the guest, or leave it and come back. A binding energy is positive where the two attract. The activation energies are the highest saddle over the lone guest on its site, with and without the cost of making the vacancy, and hold at low temperature while few guests are paired. But where a vacancy costs less than the binding energy, most guests on these sites are paired in equilibrium, so the one with equilibrium vacancies counts from the pair, and equals the migration barrier. Clusters aren't allowed for. A guest that prefers another sort of site has to pay that difference too. A removed host atom goes to a reservoir at either of two limits. Each is where the host meets that pure element (face-centred cubic Ni; face-centred cubic Al) or, if that comes first, where the other element's vacancies cost nothing. Each method has its own limits, which are named as in r²SCAN. These are outer bounds, which ignore antisites, the host's other compounds and any that the guest would form. A relaxation volume is by how much the defect would swell the crystal at a fixed shape (which the bulk modulus also assumes), and directions are on the conventional cell's three axes.", "known_errors": "Against measurements, the main method's activation energies with equilibrium vacancies, taken at a pure element's chemical potential or midway between the two and not at these records' narrower limits, were 51% off on average (2.25 eV, and at worst 101% too high, for Mo in MoSi₂) for 10 cases in TiC, ZrC, NbC, NiAl, MoSi₂, TiSi₂, CoSi₂ and TiN, and 9 were too high. That misses our mark for the values. The other functionals erred alike. The cell's size and the search's limits explain a part. The rest, which wasn't tested, is probably that real samples are off stoichiometry, and diffuse by clusters of defects or along boundaries. So diffusion in a real film may be many decades faster. The barrier wasn't checked apart from the other terms. In tests, a final mesh 1.6 times as dense moved 9 barriers by 0.01 eV on average (0.4% of their size, and 0.03 eV at most), and 21 vacancies' formation energies by 0.03 eV on average (1.4% of their size, and 0.13 eV at most). Cells of twice the size moved 14 barriers by 0.09 eV on average (3.0% of their size, and 0.39 eV at most), and 12 vacancies' formation energies by 0.07 eV on average (2.3% of their size, and 0.29 eV at most). VASP in our DFT code's place moved 7 barriers by 0.01 eV on average (0.3% of their size, and 0.02 eV at most), and 4 vacancies' formation energies by 0.01 eV on average (0.3% of their size, and 0.02 eV at most). The search can miss a lower path or form. Of 53 routes that a test searched again, twice as hard and with other potentials, 4 ended with a saddle or a resting form over 0.1 eV lower, and 2 with one that much higher, by up to 23% of the barrier. Binding energies are less sure in proportion. The denser mesh moved 7 of them by 0.03 eV on average (9% of their size, and 0.06 eV at most), and the larger cells moved 10 by 0.04 eV (10%, and 0.14 eV at most).", "host": {"name": "Ni₂Al₃", "structure": "Ni₂Al₃ type", "space_group": "P-3m1 (164)", "r²SCAN lattice constants, Å": [4.005, 4.005, 4.869], "r²SCAN bulk modulus, GPa": 145, "supercell": "90 sites, at least 11.96 Å from their images", "formation energy, eV per atom": {"r²SCAN": -0.64, "PBEsol": -0.62, "RPBE": -0.6, "optB86b-vdW": -0.62}, "r²SCAN mean Bader charges, e": {"Ni": -2.75, "Al": 1.83}, "r²SCAN chemical potentials, in eV from the pure elements'": {"Ni-rich": {"Ni": 0.0, "Al": -1.07}, "Al-rich": {"Ni": -1.6, "Al": 0.0}}}, "values": {"migration barrier, eV": {"r²SCAN": 3.2, "PBEsol": 3.05, "RPBE": 2.94, "optB86b-vdW": 3.0}, "vacancy's formation energy, eV": {"against pure Ni": {"r²SCAN": 2.1, "PBEsol": 2.05, "RPBE": 1.93, "optB86b-vdW": 1.96}, "Ni-rich": {"r²SCAN": 2.1, "PBEsol": 2.05, "RPBE": 1.93, "optB86b-vdW": 1.96}, "Al-rich": {"r²SCAN": 0.5, "PBEsol": 0.49, "RPBE": 0.44, "optB86b-vdW": 0.42}}, "activation energy with equilibrium vacancies, eV": {"Ni-rich": {"r²SCAN": 5.19, "PBEsol": 5.02, "RPBE": 4.77, "optB86b-vdW": 4.88}, "Al-rich": {"r²SCAN": 3.59, "PBEsol": 3.46, "RPBE": 3.29, "optB86b-vdW": 3.34}}, "binding energy of the lowest pair, eV": {"r²SCAN": 0.11, "PBEsol": 0.08, "RPBE": 0.09, "optB86b-vdW": 0.08}, "activation energy at a fixed concentration of vacancies, eV": {"r²SCAN": 3.09, "PBEsol": 2.97, "RPBE": 2.85, "optB86b-vdW": 2.92}, "r²SCAN binding energy of a pair 5.77 Å apart, partly with the quicker settings, eV": 0.01, "the path's highest hop that moves the guest": {"in which": "the guest moves 2.75 Å", "its top over the lowest pair, eV": {"r²SCAN": 3.2, "PBEsol": 3.13, "RPBE": 2.97, "optB86b-vdW": 3.05}}, "directions": "That barrier is for travel within the (0 0 1) plane or any equivalent. A vacancy that goes further than 5.8 Å from the guest wasn't tried, and might open more directions at that barrier.", "migration barrier in all three dimensions (an upper bound), eV": {"r²SCAN": 3.3, "PBEsol": 3.13, "RPBE": 2.97, "optB86b-vdW": 3.05}, "agreement": "r²SCAN, PBEsol, RPBE and optB86b-vdW put the migration barrier from 2.94 to 3.20 eV, a spread of 8% of r²SCAN's value."}, "rates": {"about": "Each is log₁₀ of a rate in s⁻¹, as ν exp(−E/kT) with that functional's energy. ν is 3.2 THz, the frequency in a sine-shaped well of the limiting hop's r²SCAN height, length and mass. That leaves out the entropy and the number of equivalent hops, which can add two or more decades, and an error of 0.1 eV is 0.75 decades at 400 °C.", "one pair's passages over the highest saddle": {"100 °C": {"r²SCAN": -30.8, "PBEsol": -28.7, "RPBE": -27.1, "optB86b-vdW": -28.0}, "400 °C": {"r²SCAN": -11.5, "PBEsol": -10.3, "RPBE": -9.5, "optB86b-vdW": -9.9}, "800 °C": {"r²SCAN": -2.5, "PBEsol": -1.8, "RPBE": -1.3, "optB86b-vdW": -1.6}}}, "the lowest form, in r²SCAN": {"form": "The guest is on a site of Ni, 0.02 Å from its centre. Empty site: Ni (2.7 Å from the guest).", "guest's nearest atoms' distances, Å": {"Al": [2.44, 2.44, 2.47, 2.47, 2.48, 2.53, 2.55, 2.55], "Ni": [2.74, 2.74]}, "guest's Bader charge, e": -4.65, "guest's Bader volume, Å³": 36.2, "guest's moment, μB": 0.0, "relaxation volume, Å³": 4.9, "atoms around the guest (x y z from it, Å)": "Al 2.01 1.21 -0.67; Al -2.01 1.21 -0.67; Al 0.00 0.04 2.47; Al 0.00 -2.36 -0.73; Al 0.00 -0.05 -2.48; Al 0.00 2.35 0.94; Al 2.04 -1.15 1.01; Al -2.04 -1.15 1.01; Ni -2.02 -1.14 -1.46; Ni 2.02 -1.14 -1.46"}, "the highest saddle, in r²SCAN": {"on a hop in which": "the guest moves 2.75 Å", "guest's nearest atoms' distances, Å": {"Al": [2.3, 2.3, 2.38, 2.39]}, "guest's Bader charge, e": -2.78, "guest's Bader volume, Å³": 31.3, "guest's moment, μB": 0.0, "relaxation volume, Å³": 7.9, "atoms around the guest (x y z from it, Å)": "Al -2.30 0.00 0.00; Al 2.30 0.00 0.00; Al 0.00 -1.45 -1.89; Al 0.00 1.45 1.90; Ni 2.00 -2.28 -0.72; Ni -2.00 -2.28 -0.72; Ni -2.00 2.29 0.73; Ni 2.00 2.29 0.73; Al 0.00 1.05 -3.08; Al 0.00 -1.05 3.09; Al 0.00 -3.42 0.01; Al 0.00 3.43 0.00"}, "path": {"about": "Energies here are r²SCAN's with the quicker settings, over form A, which is the lowest with the final ones. These hops can be repeated without end, and each round advances the guest by 2.0 Å along [1 1 0] on average.", "forms": {"A": {"energy, eV": 0.0, "form": "The guest is on a site of Ni, 0.02 Å from its centre. Empty site: Ni (2.7 Å from the guest)."}, "B": {"energy, eV": 0.06, "form": "The guest is on a site of Ni, 0.04 Å from its centre. Empty site: Ni (4.0 Å from the guest)."}, "C": {"energy, eV": 0.1, "form": "The guest is on a site of Ni, 0.02 Å from its centre. Empty site: Ni (4.8 Å from the guest)."}}, "hops": [{"from": "A", "to": "B", "in which": "an atom of Ni moves 2.78 Å", "top, eV": 2.64}, {"from": "B", "to": "C", "in which": "an atom of Ni moves 2.77 Å", "top, eV": 2.92}, {"from": "C", "to": "B", "in which": "an atom of Ni moves 2.77 Å", "top, eV": 2.92}, {"from": "B", "to": "A", "in which": "an atom of Ni moves 2.78 Å", "top, eV": 2.64}, {"from": "A", "to": "A", "in which": "the guest moves 2.75 Å", "top, eV": 3.17}]}, "run_times": ["r²SCAN relaxation of the perfect supercell, in our DFT code (90 atoms): 26 s on 16 vCPUs (AMD EPYC).", "r²SCAN single points at the full cutoff, on the fine mesh with a search for lower electronic states, and on the coarse mesh, in our DFT code, 8 runs (89 to 90 atoms): 26 to 46 s each on one H100.", "single points in PBEsol, RPBE, optB86b-vdW, in our DFT code, 4 runs (89 to 90 atoms): 9 to 26 s each on one H100.", "relaxations of a reference crystal or molecule in each functional, in our DFT code, 8 runs (1 to 5 atoms): 6 to 53 s each on 8 vCPUs (AMD EPYC, AMD EPYC 9755).", "a search for forms and paths with the learned potential PET-MAD-S 1.6, which only proposes structures (89 atoms): 889 s on 8 vCPUs (AMD EPYC).", "a stretch of the search for the lowest path, which is many r²SCAN relaxations and elastic bands, in our DFT code (89 atoms): 80 s on one H100.", "a search for single sites' forms with the learned potential PET-MAD-S 1.6, which only proposes structures, 2 runs (89 to 90 atoms): 51 to 301 s each on 4 vCPUs (AMD EPYC, Intel Xeon).", "r²SCAN relaxations of one site, in our DFT code, 2 runs (89 to 90 atoms): 50 to 84 s each on 8 vCPUs (AMD EPYC, AMD EPYC 9755)."]}